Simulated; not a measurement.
{"material": "amorphous Nd₀.₆Al₀.₄O₁.₅ on InAlAs₂", "family": "amorphous insulators on silicon, germanium and other cubic channels", "design": {"channel": "InAlAs2", "host": "Nd", "guest": "Al", "share": 0.4, "nitrogen": 0}, "what": "one periodic stack of amorphous Nd₀.₆Al₀.₄O₁.₅ and InAlAs₂(001), with two interfaces", "formula": "Al47In24Nd35As40O99", "method": "A stack is periodic, with two abrupt interfaces on InAlAs₂(001), and has no native oxide, interlayer, hydrogen or fixed charge. Both of the channel's faces end in Al and In. The insulator has just enough extra anions to take the electrons of the faces' cut bonds. The channel is an unstrained, ordered cell of eight atoms, and not a random alloy. The insulator was melted and quenched between the faces by the learned potential PET-MAD, with every mass set to 25 u, under restraints that keep the channel whole, its back bonds free of anions, the anions apart and the film unpolarised. Then r²SCAN relaxed it for up to about eight steps at one k-point, with the channel's inner planes held, and lined up the two sides by the potentials at their atoms. The insulator's edges are medians over 6 cells of the glass alone, which PET-MAD quenched and r²SCAN relaxed. They are from PBE0 with 1/ε∞ of exact exchange, in one snapshot of PET-MAD's zero-point and 300 K vibrations. The channel's edges are HSE06's at r²SCAN's lattice, with the valence edge raised as spin–orbit coupling raises r²SCAN's. The code is our DFT code, but for the channel's lattice and spin–orbit shift and the glass's ε∞, which are VASP's.", "check_against_measurements": {"summary": "This method failed its check, against internal photoemission from one group on 12 channels and photoemission from seven groups on silicon. Between channels, a change in the insulator's conduction edge over the channel's valence edge was 0.68 eV off (root mean square), where 0.5 was allowed and predicting no change gives 0.70. A change of insulator was 0.69 eV off for electrons, against 0.64, and 0.87 for holes, against 0.92. Without silica, both were about twice as far off as predicting no change. Against internal photoemission, the conduction edges of insulators other than silica lay 0.5 eV too low on silicon, on average, and 0.5 eV too high on germanium. Barriers for holes were 0.7 eV too high on average, and Al₂O₃'s and HfO₂'s on silicon 0.9 to 2.3 eV too high. Nine of the alloy channels weren't compared, SiGe among them. The channel's gap, which the barrier for electrons subtracts, is unchecked, as are the density, the permittivity and the bonds.", "properties": {}}, "known_limit": "Where our DFT code holds a lanthanide's 4f shell in the core, it uses pslibrary's PAW files with an added f projector. That projector was set by agreement with VASP, so a repeat in VASP isn't wholly independent.", "caveats": ["The potential feels no long-range field, and it sets where the ions near the interface end up, and so the interface's dipole. Melting eight pairs again in r²SCAN moved their mean barriers by up to 0.7 eV, and the standard errors leave that out.", "A stack has a gap if r²SCAN gives it over 0.3 eV at its one k-point. The others are averaged in, and the mean is unsound if they are the majority.", "The learned potential treated Nd as La. DFT has Nd with its 4f shell in the core, so the edges leave out any 4f levels.", "By our own rule, a cell is partly crystallised if its cations' strongest Bragg peak is over half a perfect crystal's. Glassy ones have 0.15 to 0.4 of it, and some lie between.", "The hybrid's gaps of these glasses can miss those of real films by about 2 eV either way. Silica's is 9.9 eV against a measured 8.9 (Afanas'ev and Stesmans, 2000)."], "this_stack": {"electron_barrier_ev": 1.651, "hole_barrier_ev": 2.814, "r2scan_gap_at_one_k_point_ev": 1.977}, "mean_of_all_stacks": {"electron_barrier_ev": 1.884, "hole_barrier_ev": 2.581, "percent_with_a_gap": 100.0}, "partly_crystallised": false, "strongest_bragg_peak_of_the_cations": 0.193, "mean_atom_of_the_channel_faces": {"bonds_to_insulator_anions": 2.125, "bonds_to_insulator_cations": 0.062, "bonds_along_the_face": 0.0, "share_with_under_four_bonds": 0.0}, "largest_force_left_ev_angstrom": 0.183, "quench_ps": 14.1, "structure_from_learned_potential": {"lattice_angstrom": [[11.771, 0.0, 0.0], [0.0, 11.771, 0.0], [0.0, 0.0, 33.802]], "sites_fractional": [["Al", 0.0113, 0.028, 0.4411], ["In", 0.2217, 0.2398, 0.4339], ["Al", 0.0082, 0.5215, 0.4429], ["In", 0.2087, 0.7374, 0.4331], ["Al", 0.5197, 0.0554, 0.4377], ["In", 0.745, 0.2384, 0.428], ["Al", 0.5207, 0.5363, 0.4323], ["In", 0.7457, 0.7673, 0.4265], ["As", 0.1021, 0.3846, 0.394], ["As", 0.3803, 0.1377, 0.3917], ["As", 0.1065, 0.8899, 0.3928], ["As", 0.3785, 0.6378, 0.3909], ["As", 0.612, 0.3813, 0.3921], ["As", 0.8933, 0.1255, 0.3896], ["As", 0.6037, 0.8997, 0.3917], ["As", 0.8952, 0.6352, 0.3938], ["Al", 0.002, 0.2554, 0.3473], ["In", 0.2534, 0.0004, 0.3486], ["Al", 0.0042, 0.7567, 0.348], ["In", 0.2492, 0.4996, 0.3488], ["Al", 0.5004, 0.2549, 0.3479], ["In", 0.7536, 0.0041, 0.3465], ["Al", 0.4984, 0.7553, 0.3475], ["In", 0.755, 0.5055, 0.3497], ["As", 0.1142, 0.125, 0.3047], ["As", 0.3858, 0.375, 0.3047], ["As", 0.1142, 0.625, 0.3047], ["As", 0.3858, 0.875, 0.3047], ["As", 0.6142, 0.125, 0.3047], ["As", 0.8858, 0.375, 0.3047], ["As", 0.6142, 0.625, 0.3047], ["As", 0.8858, 0.875, 0.3047], ["Al", 0.0, 0.0, 0.2612], ["In", 0.25, 0.25, 0.2612], ["Al", 0.0, 0.5, 0.2612], ["In", 0.25, 0.75, 0.2612], ["Al", 0.5, 0.0, 0.2612], ["In", 0.75, 0.25, 0.2612], ["Al", 0.5, 0.5, 0.2612], ["In", 0.75, 0.75, 0.2612], ["As", 0.1142, 0.375, 0.2176], ["As", 0.3858, 0.125, 0.2176], ["As", 0.1142, 0.875, 0.2176], ["As", 0.3858, 0.625, 0.2176], ["As", 0.6142, 0.375, 0.2176], ["As", 0.8858, 0.125, 0.2176], ["As", 0.6142, 0.875, 0.2176], ["As", 0.8858, 0.625, 0.2176], ["Al", 0.0, 0.25, 0.1741], ["In", 0.25, 0.0, 0.1741], ["Al", 0.0, 0.75, 0.1741], ["In", 0.25, 0.5, 0.1741], ["Al", 0.5, 0.25, 0.1741], ["In", 0.75, 0.0, 0.1741], ["Al", 0.5, 0.75, 0.1741], ["In", 0.75, 0.5, 0.1741], ["As", 0.1142, 0.125, 0.1306], ["As", 0.3858, 0.375, 0.1306], ["As", 0.1142, 0.625, 0.1306], ["As", 0.3858, 0.875, 0.1306], ["As", 0.6142, 0.125, 0.1306], ["As", 0.8858, 0.375, 0.1306], ["As", 0.6142, 0.625, 0.1306], ["As", 0.8858, 0.875, 0.1306], ["Al", 0.0072, 0.9924, 0.0881], ["In", 0.2471, 0.2507, 0.0873], ["Al", 0.0005, 0.5001, 0.0862], ["In", 0.2519, 0.7514, 0.085], ["Al", 0.5012, 0.9966, 0.0871], ["In", 0.7541, 0.2463, 0.0853], ["Al", 0.5047, 0.4995, 0.0876], ["In", 0.7566, 0.7417, 0.0856], ["As", 0.0985, 0.3644, 0.0441], ["As", 0.3922, 0.1268, 0.0434], ["As", 0.1173, 0.8735, 0.0378], ["As", 0.3984, 0.627, 0.043], ["As", 0.6203, 0.3836, 0.042], ["As", 0.9042, 0.123, 0.0477], ["As", 0.6099, 0.8632, 0.0418], ["As", 0.8953, 0.6252, 0.0374], ["Al", 0.9716, 0.2534, 0.9878], ["In", 0.2108, 0.0508, 0.0035], ["Al", 0.9878, 0.7666, 0.9899], ["In", 0.2698, 0.4728, 0.0152], ["Al", 0.4856, 0.2786, 0.0], ["In", 0.7864, 0.9692, 0.0149], ["Al", 0.523, 0.7207, 0.9921], ["In", 0.747, 0.51, 0.9935], ["O", 0.4163, 0.938, 0.666], ["O", 0.7966, 0.2305, 0.4885], ["O", 0.9591, 0.2123, 0.5741], ["O", 0.773, 0.6327, 0.8381], ["Al", 0.144, 0.1474, 0.6773], ["Al", 0.4157, 0.4546, 0.7929], ["Nd", 0.2609, 0.8475, 0.9261], ["O", 0.3706, 0.4793, 0.7446], ["Al", 0.0704, 0.1776, 0.836], ["Nd", 0.3129, 0.2431, 0.7511], ["O", 0.185, 0.8852, 0.6999], ["Nd", 0.5092, 0.0024, 0.7269], ["O", 0.0584, 0.2806, 0.7964], ["O", 0.8213, 0.2705, 0.9849], ["O", 0.7212, 0.0476, 0.9624], ["Nd", 0.5686, 0.7344, 0.795], ["O", 0.0933, 0.1622, 0.9774], ["O", 0.934, 0.1432, 0.8569], ["Nd", 0.2023, 0.2987, 0.9395], ["O", 0.4552, 0.6407, 0.6081], ["O", 0.8892, 0.8698, 0.9773], ["O", 0.451, 0.9861, 0.4758], ["Nd", 0.8215, 0.1114, 0.6987], ["Al", 0.8304, 0.2491, 0.8665], ["O", 0.0463, 0.7163, 0.7331], ["Nd", 0.0605, 0.9526, 0.7572], ["O", 0.7097, 0.7831, 0.4869], ["Nd", 0.2675, 0.5821, 0.6172], ["O", 0.8673, 0.7952, 0.8996], ["O", 0.8711, 0.8044, 0.6259], ["Al", 0.7885, 0.8605, 0.6652], ["O", 0.2182, 0.6401, 0.5528], ["O", 0.5685, 0.7594, 0.87], ["O", 0.1579, 0.2681, 0.8671], ["O", 0.566, 0.9317, 0.8121], ["Nd", 0.7752, 0.6233, 0.607], ["O", 0.2022, 0.8436, 0.7898], ["O", 0.4819, 0.804, 0.7377], ["O", 0.9296, 0.4686, 0.4825], ["O", 0.071, 0.9097, 0.9083], ["Nd", 0.6255, 0.3626, 0.6743], ["O", 0.0526, 0.9093, 0.5583], ["Nd", 0.2417, 0.7053, 0.743], ["O", 0.2484, 0.2527, 0.6858], ["Nd", 0.9389, 0.3358, 0.6294], ["O", 0.0657, 0.6078, 0.6232], ["O", 0.091, 0.1394, 0.4618], ["O", 0.3433, 0.4222, 0.5599], ["O", 0.1249, 0.5969, 0.4604], ["O", 0.3871, 0.1847, 0.8435], ["O", 0.5657, 0.5624, 0.6999], ["O", 0.7234, 0.9676, 0.8718], ["Nd", 0.8753, 0.9885, 0.9152], ["O", 0.9058, 0.4848, 0.7795], ["O", 0.5268, 0.3489, 0.7963], ["Al", 0.6061, 0.2608, 0.7616], ["O", 0.3613, 0.3412, 0.9843], ["O", 0.1996, 0.6163, 0.8061], ["Nd", 0.0253, 0.5762, 0.5528], ["Al", 0.1432, 0.5853, 0.9289], ["O", 0.4581, 0.5517, 0.4787], ["O", 0.4876, 0.9902, 0.8922], ["O", 0.118, 0.3971, 0.5382], ["O", 0.3796, 0.0121, 0.573], ["O", 0.2906, 0.8217, 0.8603], ["O", 0.6653, 0.1201, 0.7544], ["Nd", 0.9668, 0.0306, 0.5995], ["Al", 0.8526, 0.4207, 0.7354], ["O", 0.0087, 0.1541, 0.6565], ["O", 0.9046, 0.9253, 0.6913], ["Al", 0.3211, 0.3156, 0.6471], ["O", 0.567, 0.2212, 0.9605], ["O", 0.0586, 0.7069, 0.9457], ["O", 0.3629, 0.0628, 0.7616], ["Al", 0.3111, 0.1124, 0.6026], ["Nd", 0.8542, 0.8703, 0.525], ["O", 0.2027, 0.3689, 0.6195], ["O", 0.4634, 0.5751, 0.8178], ["O", 0.4469, 0.8085, 0.9605], ["Nd", 0.728, 0.6651, 0.9029], ["O", 0.3044, 0.2989, 0.4838], ["Nd", 0.6082, 0.0127, 0.5986], ["Al", 0.655, 0.2419, 0.5056], ["Nd", 0.7193, 0.4581, 0.8174], ["Nd", 0.0412, 0.7644, 0.6634], ["O", 0.6208, 0.6318, 0.9687], ["O", 0.5957, 0.1669, 0.4611], ["O", 0.054, 0.5144, 0.8953], ["O", 0.2177, 0.0561, 0.6409], ["O", 0.6278, 0.6111, 0.5542], ["O", 0.7814, 0.0021, 0.5731], ["Al", 0.2697, 0.9176, 0.6585], ["O", 0.7205, 0.2469, 0.8304], ["O", 0.4544, 0.7906, 0.5402], ["O", 0.2896, 0.7782, 0.4845], ["Nd", 0.4861, 0.7832, 0.4766], ["Al", 0.5859, 0.9111, 0.8647], ["Nd", 0.3308, 0.9971, 0.8267], ["O", 0.6034, 0.4581, 0.8782], ["O", 0.2889, 0.3842, 0.8096], ["Nd", 0.5063, 0.7583, 0.6653], ["Nd", 0.981, 0.2693, 0.511], ["O", 0.8884, 0.3861, 0.8668], ["O", 0.2653, 0.6454, 0.9094], ["Al", 0.2991, 0.2991, 0.8519], ["O", 0.3655, 0.3782, 0.8894], ["O", 0.7156, 0.7343, 0.6805], ["Nd", 0.5396, 0.427, 0.5692], ["O", 0.1445, 0.0656, 0.8156], ["Al", 0.7051, 0.6132, 0.7107], ["O", 0.0018, 0.3331, 0.9437], ["Al", 0.0118, 0.7778, 0.8975], ["Nd", 0.2814, 0.507, 0.4989], ["Nd", 0.7733, 0.0388, 0.8075], ["O", 0.748, 0.2155, 0.9076], ["O", 0.641, 0.3909, 0.5114], ["O", 0.4041, 0.2141, 0.6225], ["O", 0.9158, 0.1122, 0.7613], ["O", 0.8603, 0.6755, 0.5423], ["Nd", 0.3942, 0.1436, 0.5162], ["O", 0.8859, 0.4703, 0.5848], ["Nd", 0.2485, 0.8396, 0.5514], ["Al", 0.0107, 0.2233, 0.7518], ["O", 0.8026, 0.507, 0.6954], ["Al", 0.4206, 0.5236, 0.6993], ["O", 0.2387, 0.1884, 0.5644], ["O", 0.6553, 0.4634, 0.6202], ["O", 0.3388, 0.6404, 0.6841], ["O", 0.571, 0.1884, 0.5443], ["Al", 0.9352, 0.4357, 0.9145], ["O", 0.1206, 0.1391, 0.7294], ["O", 0.9288, 0.9465, 0.4708], ["O", 0.0521, 0.7267, 0.851], ["Al", 0.1892, 0.7492, 0.8312], ["O", 0.1877, 0.4846, 0.9614], ["O", 0.8868, 0.888, 0.7883], ["O", 0.6858, 0.9734, 0.6654], ["O", 0.2321, 0.8096, 0.6245], ["Al", 0.2216, 0.3358, 0.569], ["O", 0.7712, 0.2466, 0.6525], ["O", 0.611, 0.8134, 0.6036], ["Al", 0.7195, 0.1987, 0.958], ["Nd", 0.0785, 0.4647, 0.8261], ["O", 0.7164, 0.3561, 0.7469], ["O", 0.3079, 0.0295, 0.9516], ["Nd", 0.7401, 0.5656, 0.4983], ["O", 0.9454, 0.3154, 0.7183], ["O", 0.4113, 0.4255, 0.6606], ["Nd", 0.5526, 0.2682, 0.8777], ["Nd", 0.5044, 0.0023, 0.9587], ["O", 0.6392, 0.6213, 0.438], ["O", 0.7181, 0.6454, 0.7605], ["Nd", 0.4376, 0.5759, 0.8864], ["Al", 0.5353, 0.717, 0.5736], ["O", 0.8289, 0.5158, 0.9379], ["Nd", 0.9052, 0.6993, 0.7893], ["O", 0.5019, 0.2454, 0.7232]]}, "structure_after_r2scan": {"lattice_angstrom": [[11.771, 0.0, 0.0], [0.0, 11.771, 0.0], [0.0, 0.0, 33.802]], "sites_fractional": [["Al", 0.9936, 0.0098, 0.4437], ["In", 0.2136, 0.2188, 0.4383], ["Al", 0.0155, 0.514, 0.4454], ["In", 0.2195, 0.7287, 0.4366], ["Al", 0.5248, 0.047, 0.4394], ["In", 0.7487, 0.2363, 0.4283], ["Al", 0.5239, 0.5372, 0.4346], ["In", 0.7744, 0.7961, 0.4385], ["As", 0.1053, 0.3743, 0.3961], ["As", 0.3799, 0.1311, 0.3939], ["As", 0.1078, 0.8806, 0.3962], ["As", 0.3833, 0.6364, 0.3909], ["As", 0.6131, 0.3805, 0.3937], ["As", 0.8929, 0.1194, 0.3899], ["As", 0.6142, 0.8927, 0.3956], ["As", 0.8941, 0.6376, 0.3989], ["Al", 0.0011, 0.2527, 0.3482], ["In", 0.2507, 0.9966, 0.3503], ["Al", 0.0022, 0.7537, 0.3502], ["In", 0.2491, 0.4975, 0.3503], ["Al", 0.4979, 0.2533, 0.3494], ["In", 0.7508, 0.0012, 0.3471], ["Al", 0.5019, 0.7564, 0.3489], ["In", 0.756, 0.5081, 0.3519], ["As", 0.1142, 0.125, 0.3047], ["As", 0.3858, 0.375, 0.3047], ["As", 0.1142, 0.625, 0.3047], ["As", 0.3858, 0.875, 0.3047], ["As", 0.6142, 0.125, 0.3047], ["As", 0.8858, 0.375, 0.3047], ["As", 0.6142, 0.625, 0.3047], ["As", 0.8858, 0.875, 0.3047], ["Al", 0.0, 0.0, 0.2612], ["In", 0.25, 0.25, 0.2612], ["Al", 0.0, 0.5, 0.2612], ["In", 0.25, 0.75, 0.2612], ["Al", 0.5, 0.0, 0.2612], ["In", 0.75, 0.25, 0.2612], ["Al", 0.5, 0.5, 0.2612], ["In", 0.75, 0.75, 0.2612], ["As", 0.1142, 0.375, 0.2176], ["As", 0.3858, 0.125, 0.2176], ["As", 0.1142, 0.875, 0.2176], ["As", 0.3858, 0.625, 0.2176], ["As", 0.6142, 0.375, 0.2176], ["As", 0.8858, 0.125, 0.2176], ["As", 0.6142, 0.875, 0.2176], ["As", 0.8858, 0.625, 0.2176], ["Al", 0.0, 0.25, 0.1741], ["In", 0.25, 0.0, 0.1741], ["Al", 0.0, 0.75, 0.1741], ["In", 0.25, 0.5, 0.1741], ["Al", 0.5, 0.25, 0.1741], ["In", 0.75, 0.0, 0.1741], ["Al", 0.5, 0.75, 0.1741], ["In", 0.75, 0.5, 0.1741], ["As", 0.1142, 0.125, 0.1306], ["As", 0.3858, 0.375, 0.1306], ["As", 0.1142, 0.625, 0.1306], ["As", 0.3858, 0.875, 0.1306], ["As", 0.6142, 0.125, 0.1306], ["As", 0.8858, 0.375, 0.1306], ["As", 0.6142, 0.625, 0.1306], ["As", 0.8858, 0.875, 0.1306], ["Al", 0.0066, 0.9925, 0.0869], ["In", 0.2477, 0.2494, 0.0869], ["Al", 0.0026, 0.4972, 0.0854], ["In", 0.2538, 0.748, 0.0842], ["Al", 0.5007, 0.9949, 0.0859], ["In", 0.7527, 0.2469, 0.0848], ["Al", 0.5058, 0.4966, 0.0856], ["In", 0.7555, 0.7423, 0.0849], ["As", 0.0933, 0.3547, 0.044], ["As", 0.3874, 0.1214, 0.0424], ["As", 0.115, 0.8671, 0.037], ["As", 0.3948, 0.6199, 0.0404], ["As", 0.6167, 0.3749, 0.0381], ["As", 0.8993, 0.1212, 0.046], ["As", 0.6048, 0.8583, 0.0407], ["As", 0.8929, 0.6223, 0.0367], ["Al", 0.9662, 0.231, 0.9826], ["In", 0.2126, 0.0403, 0.0008], ["Al", 0.9833, 0.7616, 0.9885], ["In", 0.2639, 0.4618, 0.0131], ["Al", 0.4766, 0.2643, 0.9965], ["In", 0.7766, 0.9689, 0.0118], ["Al", 0.5186, 0.7175, 0.9894], ["In", 0.7412, 0.5139, 0.9922], ["O", 0.4313, 0.9143, 0.6695], ["O", 0.8016, 0.2234, 0.4888], ["O", 0.9503, 0.1928, 0.5751], ["O", 0.7838, 0.6181, 0.8356], ["Al", 0.1576, 0.133, 0.6778], ["Al", 0.4127, 0.4395, 0.7918], ["Nd", 0.2448, 0.8279, 0.9252], ["O", 0.3735, 0.4485, 0.7425], ["Al", 0.0641, 0.1527, 0.836], ["Nd", 0.3327, 0.2189, 0.7519], ["O", 0.1959, 0.8571, 0.7011], ["Nd", 0.5227, 0.9738, 0.7333], ["O", 0.0527, 0.2527, 0.7961], ["O", 0.819, 0.2278, 0.9743], ["O", 0.7054, 0.0252, 0.9557], ["Nd", 0.5858, 0.7061, 0.7923], ["O", 0.097, 0.1529, 0.9747], ["O", 0.9216, 0.1204, 0.8546], ["Nd", 0.1944, 0.2912, 0.9369], ["O", 0.4746, 0.6147, 0.6127], ["O", 0.8888, 0.8697, 0.9773], ["O", 0.4657, 0.9773, 0.4794], ["Nd", 0.8221, 0.0746, 0.7004], ["Al", 0.8146, 0.226, 0.8605], ["O", 0.0472, 0.6939, 0.7281], ["Nd", 0.074, 0.9301, 0.7549], ["O", 0.7118, 0.7773, 0.4964], ["Nd", 0.2854, 0.5605, 0.6175], ["O", 0.8566, 0.7729, 0.9033], ["O", 0.8799, 0.7584, 0.6245], ["Al", 0.7969, 0.8305, 0.6602], ["O", 0.2303, 0.6195, 0.5532], ["O", 0.5673, 0.7383, 0.8657], ["O", 0.1523, 0.2495, 0.8661], ["O", 0.589, 0.9021, 0.805], ["Nd", 0.7815, 0.5888, 0.6081], ["O", 0.2061, 0.8186, 0.7881], ["O", 0.5082, 0.7781, 0.7374], ["O", 0.9373, 0.4576, 0.4847], ["O", 0.0592, 0.8948, 0.9083], ["Nd", 0.6283, 0.3366, 0.6795], ["O", 0.0561, 0.8904, 0.561], ["Nd", 0.2341, 0.6772, 0.7417], ["O", 0.2647, 0.2345, 0.6881], ["Nd", 0.9117, 0.301, 0.6316], ["O", 0.091, 0.5926, 0.6235], ["O", 0.0695, 0.1233, 0.4664], ["O", 0.3594, 0.4018, 0.5602], ["O", 0.1379, 0.5827, 0.4626], ["O", 0.3827, 0.1693, 0.8414], ["O", 0.576, 0.5393, 0.702], ["O", 0.7259, 0.9446, 0.8679], ["Nd", 0.8657, 0.9658, 0.9142], ["O", 0.9172, 0.46, 0.7788], ["O", 0.5309, 0.3432, 0.7997], ["Al", 0.6304, 0.2325, 0.7696], ["O", 0.3523, 0.3293, 0.9813], ["O", 0.1699, 0.5965, 0.8035], ["Nd", 0.0381, 0.5544, 0.5583], ["Al", 0.1332, 0.5689, 0.9267], ["O", 0.4463, 0.549, 0.478], ["O", 0.4826, 0.9666, 0.8818], ["O", 0.1279, 0.3776, 0.5418], ["O", 0.4031, 0.9951, 0.5765], ["O", 0.2818, 0.8009, 0.8602], ["O", 0.6846, 0.0879, 0.7542], ["Nd", 0.9764, 0.0179, 0.6033], ["Al", 0.8619, 0.3933, 0.7351], ["O", 0.0238, 0.1433, 0.6558], ["O", 0.9186, 0.9137, 0.6773], ["Al", 0.3406, 0.2952, 0.6495], ["O", 0.5538, 0.2026, 0.9568], ["O", 0.0546, 0.6944, 0.9446], ["O", 0.3685, 0.0329, 0.7643], ["Al", 0.3293, 0.0912, 0.6064], ["Nd", 0.8641, 0.8446, 0.5353], ["O", 0.23, 0.3576, 0.6216], ["O", 0.4418, 0.5735, 0.8118], ["O", 0.4388, 0.7994, 0.9568], ["Nd", 0.7206, 0.638, 0.8987], ["O", 0.3, 0.274, 0.4877], ["Nd", 0.6107, 0.9879, 0.607], ["Al", 0.6593, 0.2404, 0.5046], ["Nd", 0.7306, 0.4465, 0.8138], ["Nd", 0.0557, 0.7472, 0.6596], ["O", 0.6208, 0.6325, 0.9661], ["O", 0.6002, 0.1626, 0.4611], ["O", 0.0447, 0.4971, 0.8922], ["O", 0.2327, 0.035, 0.6439], ["O", 0.6396, 0.5906, 0.5575], ["O", 0.7927, 0.9721, 0.5823], ["Al", 0.2842, 0.8957, 0.6611], ["O", 0.7104, 0.2265, 0.8209], ["O", 0.4576, 0.7639, 0.5445], ["O", 0.2954, 0.7884, 0.4864], ["Nd", 0.4956, 0.772, 0.4812], ["Al", 0.5903, 0.8892, 0.8582], ["Nd", 0.3243, 0.9785, 0.8272], ["O", 0.6016, 0.4666, 0.8728], ["O", 0.2837, 0.3641, 0.8063], ["Nd", 0.5202, 0.736, 0.6684], ["Nd", 0.9816, 0.2607, 0.5136], ["O", 0.8751, 0.3633, 0.8635], ["O", 0.2577, 0.6282, 0.909], ["Al", 0.2927, 0.2824, 0.8497], ["O", 0.3609, 0.3707, 0.8846], ["O", 0.7264, 0.7044, 0.6791], ["Nd", 0.5549, 0.406, 0.5701], ["O", 0.1397, 0.0382, 0.8177], ["Al", 0.7175, 0.5849, 0.7099], ["O", 0.9965, 0.3178, 0.9406], ["Al", 0.0005, 0.7622, 0.8967], ["Nd", 0.2846, 0.4821, 0.5019], ["Nd", 0.7895, 0.0023, 0.8047], ["O", 0.7182, 0.2027, 0.8989], ["O", 0.6511, 0.3894, 0.5102], ["O", 0.4238, 0.1894, 0.6274], ["O", 0.9282, 0.0797, 0.7594], ["O", 0.8735, 0.6525, 0.5444], ["Nd", 0.4065, 0.1277, 0.5206], ["O", 0.9053, 0.4518, 0.5911], ["Nd", 0.2583, 0.8159, 0.5538], ["Al", 0.0181, 0.1947, 0.7502], ["O", 0.8095, 0.4745, 0.6943], ["Al", 0.4304, 0.5037, 0.6999], ["O", 0.2565, 0.1691, 0.569], ["O", 0.6767, 0.4173, 0.6213], ["O", 0.348, 0.6203, 0.6855], ["O", 0.5737, 0.1977, 0.5446], ["Al", 0.9254, 0.417, 0.9112], ["O", 0.1334, 0.1153, 0.7296], ["O", 0.9028, 0.9144, 0.4678], ["O", 0.0417, 0.72, 0.8496], ["Al", 0.1802, 0.7301, 0.8299], ["O", 0.1731, 0.4703, 0.9607], ["O", 0.8971, 0.8591, 0.7812], ["O", 0.6884, 0.938, 0.67], ["O", 0.2466, 0.792, 0.6253], ["Al", 0.2366, 0.3172, 0.5714], ["O", 0.757, 0.2027, 0.6563], ["O", 0.6173, 0.7952, 0.607], ["Al", 0.7031, 0.1765, 0.9499], ["Nd", 0.074, 0.433, 0.8245], ["O", 0.725, 0.3362, 0.7485], ["O", 0.3009, 0.0098, 0.9474], ["Nd", 0.7481, 0.5606, 0.4993], ["O", 0.9487, 0.2855, 0.717], ["O", 0.4346, 0.4018, 0.6625], ["Nd", 0.543, 0.2763, 0.87], ["Nd", 0.494, 0.9876, 0.9472], ["O", 0.6377, 0.6241, 0.4454], ["O", 0.7343, 0.6118, 0.7601], ["Nd", 0.4275, 0.5794, 0.8791], ["Al", 0.5452, 0.6952, 0.577], ["O", 0.8203, 0.4972, 0.9356], ["Nd", 0.9235, 0.6733, 0.7876], ["O", 0.5194, 0.2165, 0.7315]]}, "definitions": "The barrier for holes is the channel's valence edge less the insulator's, and that for electrons is the insulator's conduction edge less the channel's. By our own rule, the glass's valence edge passes over one filled level for every 20 anions, which in oxides usually puts it 0.2 to 0.7 eV under the highest, and with nitrogen can put it further. Its conduction edge passes over up to as many empty levels that are spread over fewer than ten atoms.", "run_times": ["r²SCAN and HSE06 on the channel's crystal in our DFT code (8 atoms): 322 s on 16 vCPUs (Intel Xeon).", "melt, quench and vibrations of the glass with PET-MAD, 6 runs (100 atoms): 2,372 to 2,527 s each on 4 vCPUs (AMD EPYC).", "r²SCAN relaxation of the glass in our DFT code, 6 runs (100 atoms): 138 to 593 s each on 16 vCPUs (AMD EPYC, Intel Xeon).", "levels of the glass in our DFT code, once with HSE06 and twice with dielectric-dependent PBE0, 6 runs (100 atoms): 225 to 535 s each on 16 vCPUs (AMD EPYC, Intel Xeon).", "melt and quench of the insulator on the channel with PET-MAD, 10 runs (245 atoms): 503 to 3,992 s each on 16 vCPUs (AMD EPYC, Intel Xeon).", "r²SCAN relaxation of the stack in our DFT code, 10 runs (245 atoms): 330 to 932 s each on 16 vCPUs (Intel Xeon)."]}